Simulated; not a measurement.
{"step": "OH* → H* + O*", "covered_by": "O*, 15 in the cell, or 12.1 a nm²", "face": "tetragonal MoSi₂(112)", "about": "Part of a network of reactions for the thermal atomic layer deposition of MoSi2 on itself. The slab was cut from the crystal at rev-vdW-DF2's lattice (a = 3.215, c = 7.867 Å), and is 8.3 Å thick, with its lowest 57% of atoms held and Si outermost. In rev-vdW-DF2 it had the lowest surface energy of 19 endings of 9 low-index faces that aren't polar, each in its smallest cell, at chemical potentials midway between those of the film's equilibria with its two neighbouring solids. In rev-vdW-DF2's tests of this slab with Cl, CO and an adatom, a finer k-mesh than the energies' moved an energy of adsorption by up to 0.02 eV (1.8%), a wider cell (where the site was the same) by 0.03 eV (2.3%), and more held layers by 0.09 eV (7.4%), where the percentages are of those energies' mean size. Its outer atoms shift off their symmetric places, in patterns that lie within 0.02 eV a cell of one another. The film is taken to be this form of the crystal, though it may grow in another, or be amorphous.", "method": "Plane-wave PAW DFT in our DFT code. rev-vdW-DF2 made the structures and vibrations, from starts that learned potentials proposed, and r²SCAN+rVV10, optB88-vdW and RPBE are single points on those structures. optB88-vdW is close kin to rev-vdW-DF2, so their agreement shows little. RPBE has no dispersion, so it binds large fragments too weakly, to the slab and to each other. A star marks what is adsorbed. Energies are electronic, with no zero-point energy unless they say so. PET-MAD ran with D3 dispersion. The slab is Mo24Si60, with its lowest 48 atoms held, in a cell of 1.24 nm² by 25 Å, with a dipole correction. Its k-mesh is 2×2 shifted for structures and 3×3 for energies, which are extrapolated from a Gaussian smearing of 0.2 eV. Each energy had a search for lower electronic states. rev-vdW-DF2's also tested for a magnet, and the other methods have spin only where it found one. In a bond or a structure the slab's atoms are marked (s) and the layer's (l), and z is from the slab's highest atom under the layer alone. Atoms count as bonded within 1.22 times the sum of their covalent radii plus 0.1 Å, and hollows of different stacking aren't told apart. Wavenumbers are with the slab held still, so by the reduced mass the stretch of a bond to one of its atoms is too low, by up to about half where that atom is much the lighter. The layer is held still too, so the stretch of a heavy atom's bond to one of its light atoms can be several times too low. The layer's copies are spectators, and whatever the equation names is added to them. Every structure has that same count, which stay whole on the slab but are arranged anew, and its energy is taken against the layer alone, as its own search arranged it, which needn't be the lowest way. What is added can squeeze the spectators into the rest of a small cell, which can cost more than on a wide face at this coverage. Only a metal atom that is added, bare or in a complex, may bond to spectators, and not if one of its ligands is their like. Any other bond to one counts as another species, and so as another step. Whether such a layer would form, or last at a process's temperature, isn't tested here. Each reactant and product is at its lowest found, in a cell of its own with the whole layer.", "the_layer_alone_in_rev-vdW-DF2": {"copies_by_their_bonds": {"O to 2 Si": 9, "O to 1 Mo and 2 Si": 6}, "it_rebuilds_the_face": "It moves atoms of the slab by up to about 1.5 Å."}, "search": "The learned potential PET-MAD began 18 scans and 40 guesses with the bonds half made, tried tops in 64 further arrangements of the spectators, and refined the lowest. DFT tried 2 of its lowest paths, and a lower one may exist. Moves between sites, of the spectators too, are taken to be faster than the step.", "known_errors": ["Against 15 barriers of small molecules on Ru, Rh, Ir and NiAl, derived from measurements (three are those of functionals that match molecular beams, one of them RPBE), the mean absolute error was 0.41 eV (46% of the mean size) in rev-vdW-DF2, 0.50 (55%) in r²SCAN+rVV10, 0.35 (39%) in optB88-vdW and 0.16 (18%) in RPBE. On average rev-vdW-DF2 put the 7 from the gas 0.56 eV (77%) too low, the 5 splittings on the surface 0.29 eV (31%) too low and the 3 recombinations 0.28 eV (22%) too high. In rev-vdW-DF2, 29 differences between them of over 0.2 eV (0.87 on average) were 58% off, and 86% had the right sign. So rev-vdW-DF2 missed our pass mark (0.2 eV and 25%, with differences under 50% off and 85% right in sign). RPBE met it. Trends between faces are barely tested. No measured case had a halogen, a precursor or a large ligand, or was on Mo or a silicide.", "That check is of clean faces. Among spectators only two values were checked, water's binding among O on Ru and CO's barrier to burning among O on Rh (with 0.44 of a layer, against the measured 0.5), and the mean absolute error was 0.18 eV (20% of the mean size) in rev-vdW-DF2, 0.33 (37%) in r²SCAN+rVV10, 0.18 (21%) in optB88-vdW and 0.27 (30%) in RPBE. These are too few for a pass.", "A lower arrangement may exist. A fragment that is no step's reactant has seldom had such a start.", "Of 161 random states and tops on covered faces, a search twice as long from another seed found one lower by over 0.1 eV for 29 (18%), by 1.12 eV at most, and only a higher one for 25. It found one for 1 of the 2 that had none.", "In 14 random cases with no spin in the narrower cells, VASP's r²SCAN+rVV10 gave the saddles' heights over their two ends within 0.008 eV of this program's on average (1.0% of their mean size), and 0.04 eV at worst."], "outcome": "The top is a saddle that was converged on DFT's forces, with a negative curvature along its mode. DFT relaxations from its two sides gave the structures before and after it. Those could stop at 0.05 eV/Å, so either may be a shelf and no true minimum.", "top_above_the_reactants_eV": {"covered": {"rev-vdW-DF2": 1.95, "r²SCAN+rVV10": 1.97, "optB88-vdW": 2.13, "RPBE": 2.01, "range": "0.18 eV, 9% of their mean size (0.18 eV without RPBE)"}, "clean": {"rev-vdW-DF2": 1.49, "r²SCAN+rVV10": 1.64, "optB88-vdW": 1.5, "RPBE": 1.73}}, "top_above_the_products_eV": {"covered": {"rev-vdW-DF2": 1.24, "r²SCAN+rVV10": 1.55, "optB88-vdW": 1.2, "RPBE": 1.25, "range": "0.35 eV, 27% of their mean size (0.35 eV without RPBE)"}, "clean": {"rev-vdW-DF2": 1.56, "r²SCAN+rVV10": 1.69, "optB88-vdW": 1.65, "RPBE": 1.58}}, "reaction_energy_eV": {"covered": {"rev-vdW-DF2": 0.71, "r²SCAN+rVV10": 0.41, "optB88-vdW": 0.93, "RPBE": 0.75, "range": "0.52 eV, 74% of their mean size (0.52 eV without RPBE)", "signs": "agree"}, "clean": {"rev-vdW-DF2": -0.08, "r²SCAN+rVV10": -0.05, "optB88-vdW": -0.15, "RPBE": 0.15}}, "rise_of_the_top_from_the_clean_face_eV": {"rev-vdW-DF2": 0.05, "r²SCAN+rVV10": -0.22, "optB88-vdW": 0.14, "RPBE": 0.0, "range": "0.36 eV, 351% of their mean size (0.36 eV without RPBE)", "signs": "differ"}, "rates": {"about": "By transition-state theory, at kT/h over the highest in free energy of the top and the two sides, with no tunnelling, diffusion or count of equivalent paths. Where two fragments meet, a constant is per site, and is to be multiplied by both coverages. The adsorbate's atoms vibrate harmonically on a rigid slab, with imaginary modes and those under 50 cm⁻¹ raised to that, which understates the entropy of what is loosely bound. They leave out the layer's own vibrations and the entropy of its arrangements.", "°C": [200, 300, 400], "forward": {"rev-vdW-DF2_zero_point_change_to_the_top_eV": -0.14, "rev-vdW-DF2_prefactor_over_the_top_at_300_°C_per_s": "3.0e+12", "log10_rate_constant_per_s": {"rev-vdW-DF2": [-6.8, -3.4, -1.0], "r²SCAN+rVV10": [-6.9, -3.5, -1.1], "optB88-vdW": [-8.7, -5.0, -2.4], "RPBE": [-7.4, -3.9, -1.4], "range": [1.9, 1.6, 1.4], "range_without_RPBE": [1.9, 1.6, 1.4]}}, "backward": {"rev-vdW-DF2_zero_point_change_to_the_top_eV": -0.06, "rev-vdW-DF2_prefactor_over_the_top_at_300_°C_per_s": "1.2e+13", "log10_rate_constant_per_s": {"rev-vdW-DF2": [0.5, 2.7, 4.3], "r²SCAN+rVV10": [-2.8, 0.0, 2.0], "optB88-vdW": [1.0, 3.1, 4.7], "RPBE": [0.4, 2.6, 4.2], "range": [3.8, 3.1, 2.7], "range_without_RPBE": [3.8, 3.1, 2.7]}}}, "in_rev-vdW-DF2": {"apart": {"OH*": "O to 1 Si", "H*": "H to 1 Mo and 1 Si", "O*": "O to 1 Mo and 2 Si"}, "along_the_path": {"before": {"eV_against_the_top_on_the_structures_mesh": -0.8, "parting_O1–H2_Å": 0.98, "bonded": "O to 1 Mo and 1 Si"}, "top": {"eV_against_the_top_on_the_structures_mesh": 0.0, "parting_O1–H2_Å": 1.31, "bonded": "O to 1 Mo and 1 Si; H to 1 Mo"}, "after": {"eV_against_the_top_on_the_structures_mesh": -0.84, "parting_O1–H2_Å": 2.27, "bonded": "O to 1 Mo and 1 Si; H to 1 Mo and 1 Si"}}, "at_the_top": {"bonds_to_the_slab_Å": {"O1–Si(s)": [1.61], "O1–Mo(s)": [2.34], "H2–Mo(s)": [1.92]}, "bader_charge_e": -1.17, "bader_charges_e": {"O1": -1.33, "H2": 0.15}, "work_function_eV": {"the_layer_alone": 5.82, "with_it": 5.97}, "wavenumbers_cm-1": "1334i 230 358 745 809 1433", "to_the_nearest_spectators_Å": ["H2–O(l) 2.58", "O1–O(l) 2.74", "O1–O(l) 2.78"], "structure_Å": "O1 0.00 0.00 0.27; H2 -0.11 1.24 -0.15; Mo(s) 0.68 0.77 -1.84; Si(s) -1.00 -1.01 -0.50; O(l) 1.58 3.15 0.29; O(l) 2.51 0.85 -0.43; O(l) -2.64 -0.69 -0.22"}}, "doubts": ["Some of these results are doubtful; see the notes after them."], "notes_on_the_results": {"doubts": ["OH*, with the layer, moves an atom of the slab by about 1.86 Å, so it doesn't simply lie on the face as that was cut.", "H*, with the layer, moves an atom of the slab by about 1.48 Å, so it doesn't simply lie on the face as that was cut.", "O*, with the layer, moves an atom of the slab by about 1.58 Å, so it doesn't simply lie on the face as that was cut.", "The top, with the layer, moves an atom of the slab by about 1.48 Å, so it doesn't simply lie on the face as that was cut.", "The clean face's top moves distant atoms of the slab by up to 0.46 Å, so its energy may include a change of the face itself."]}, "run_times": ["a search for a fragment's layers with the learned potential PET-MAD (105 atoms): 2,355 s on 16 vCPUs (AMD EPYC).", "anneals by molecular dynamics, and relaxations with a learned potential, and not DFT (99 atoms): 109 s on one shared H100.", "relaxations with a learned potential, and not DFT (99 atoms): 1 s on one shared H100.", "rev-vdW-DF2 relaxation of a slab in our DFT code, 5 runs (99 atoms): 56 to 125 s each on 16 vCPUs (AMD EPYC, Intel Xeon).", "rev-vdW-DF2 single point on a slab in our DFT code, with a search for lower electronic states, 3 runs (99 to 101 atoms): 24 to 264 s each on 16 vCPUs (AMD EPYC).", "a search for a fragment's poses with the learned potential PET-MAD (86 atoms): 118 s on 16 vCPUs (AMD EPYC).", "a search for a step's saddles with the learned potential PET-MAD, 2 runs (86 to 101 atoms): 694 to 905 s each on 16 vCPUs (AMD EPYC, Intel Xeon).", "a search for a fragment's poses among spectators with the learned potential PET-MAD (101 atoms): 488 s on 16 vCPUs (AMD EPYC).", "rev-vdW-DF2 search for a saddle and its ends in our DFT code, with the learned potential PET-MAD choosing the steps (101 atoms): 595 s on 16 vCPUs (AMD EPYC).", "r²SCAN+rVV10 single point on a slab in our DFT code, with a search for lower electronic states, 2 runs (99 to 101 atoms): 122 to 123 s each on 16 vCPUs (AMD EPYC).", "optB88-vdW single point on a slab in our DFT code, with a search for lower electronic states, 2 runs (99 to 101 atoms): 39 to 47 s each on 16 vCPUs (AMD EPYC).", "RPBE single point on a slab in our DFT code, with a search for lower electronic states, 2 runs (99 to 101 atoms): 28 to 30 s each on 16 vCPUs (AMD EPYC).", "rev-vdW-DF2 force constants of an adsorbate by finite differences in our DFT code (101 atoms): 206 s on 16 vCPUs (Intel Xeon)."]}